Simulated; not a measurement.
{"formula": "Y6As2P3S", "space_group": "C2/m", "property": "Bader charges", "method": {"name": "r²SCAN, with Bader's analysis of the density", "program": "our DFT code", "known_error": "In our tests on over 100 crystals, our DFT code's and VASP's mean charges of an element differed by 0.01 e in the median, and by about 0.3 e at most, in perchlorates, where our DFT code's match a calculation with all the electrons."}, "notes": ["A Bader charge is not an oxidation state: in a salt it's usually smaller, and in an alloy it also counts how the atoms share the space.", "Our own script averages the atoms' charges, and gives any maximum of the density on a bond between two like atoms of a non-metal or metalloid to those atoms.", "Electrons between the atoms, as in an electride, count as an atom's unless the density has a maximum there."], "values": {"mean_charges_e": {"Y": 1.84, "As": -1.85, "P": -1.93, "S": -1.54}, "mean_basin_volumes_Å3": {"Y": 15.2, "As": 32.7, "P": 31.0, "S": 29.0}}, "structure": {"cell": {"a": 17.592, "b": 4.034, "c": 8.071, "beta": 103.32}, "sites": [["Y", "4i", 0.1654, 0, 0.0866], ["Y", "4i", 0.1682, 0, 0.5797], ["Y", "4i", 0.4984, 0, 0.7552], ["As", "4i", 0.3345, 0, 0.1691], ["P", "2a", 0, 0, 0], ["P", "4i", 0.3344, 0, 0.6656], ["S", "2c", 0, 0, 0.5]], "relaxed_in": "r²SCAN", "starting_structure": "a calculated one from the Alexandria database"}, "ground_state": {"method": "r²SCAN", "program": "our DFT code", "energy_above_hull_meV_per_atom": 5, "magnetic_order": "none"}, "run_times": {"this_property": ["Our DFT code, r²SCAN single point with Bader charges (12 atoms, 288 k-points): 11 s on 16 vCPUs (AMD EPYC)."]}}